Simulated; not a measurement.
{"formula": "Ag2InGa2", "space_group": "C2/m", "property": "optical response and colour of a metal", "method": {"name": "r²SCAN", "program": "dft", "known_error": "In our tests on 21 metals, its reflectance near 633 nm missed the measured one by 4 percentage points in the median, but by 19 to 28 in copper, TiN and AuAl₂, and in an earlier test by 38 in VN."}, "notes": ["The spectrum is that of independent particles, without local fields or spin–orbit coupling. The free electrons' damping isn't calculated, but taken as 0.1 eV. The transitions between bands are smeared by 0.1 eV, and their lifetimes, which would smooth peaks and dips, are left out.", "A reflectance is a flat surface's at normal incidence, and the colour is that of its mirror reflection in daylight. They and ε are means over polarisations. The film is free-standing and has that mean ε, and the sunlight is AM1.5G. The sphere is far smaller than the wavelength, and a value for a range is a mean over photon energy. The dip is the lowest clear local minimum from 390 to 750 nm, and its place is only rough.", "r²SCAN puts the filled d bands of Ag too high, so any transitions from them begin too low, in a true metal by some tenths of an eV.", "The lowest plasmon is taken as the first energy at which ε₁ rises through zero with an ε₂ under 2, or under 5 if that zero is sharp. The strongest peak of energy loss can lie far higher. Over 8 eV ε₁ often grazes zero, so the plasmon can be many eV wide, and another zero could have counted. Its energy hasn't been tested against measurement."], "caution": "The crystal's structure or ground state is in some doubt; see the notes after the results.", "structure": {"cell": {"a": 5.669, "b": 7.39, "c": 5.079, "beta": 106.44}, "sites": [["Ag", "4g", 0, 0.1964, 0], ["In", "2c", 0, 0, 0.5], ["Ga", "4i", 0.4187, 0, 0.2389]], "relaxed_in": "r²SCAN", "starting_structure": "a calculated one from the Alexandria database"}, "values": {"unscreened_plasma_energy_of_free_electrons_eV": 7.19, "least_unscreened_plasma_energy_over_polarisations_eV": 5.94, "polarisation_of_plasmon_and_onset": "in the direction in which the crystal conducts best", "lowest_plasmon_eV": 10.67, "interband_onset_eV": null, "reflectance_percent": {"450 nm": 78, "550 nm": 74, "633 nm": 73, "650 nm": 72}, "permittivity_at_633_nm": {"ε1": -21, "ε2": 26}, "dip_in_reflectance": {"wavelength_nm": 740, "reflectance_percent": 71}, "interband_ε2": {"0.5 eV": 56, "0.75 eV": 45, "1 eV": 41, "1.25 eV": 38, "1.5 eV": 31, "2 eV": 25, "3 eV": 8.0, "5 eV": 3.0}, "plasmonic_quality_−ε1/ε2_at_633_nm": 0.79, "colour_CIELAB": {"L*": 89, "a*": -1, "b*": -3, "C*": 3}, "sunlight_absorbed_by_an_opaque_piece_percent": 24, "daylight_through_a_10_nm_film_percent": 16, "width_of_hyperbolic_range_eV": 0.0, "absorption_of_a_small_sphere_in_water_um2_per_um3": {"400 to 700 nm": 8.8, "700 to 1350 nm": 3.3}, "mean_interband_ε2_from_800_to_2500_nm": 41}, "ground_state": {"method": "r²SCAN", "program": "dft", "energy_above_hull_meV_per_atom": 92, "magnetic_order": "none"}, "notes_on_the_results": {"notes": ["The free electrons' plasma energy is 7.19 eV (8.3 along c, 7.1 perpendicular to the bc plane and 5.9 along b). The plasmon is given for light polarised in the direction in which the crystal conducts best. With the transitions between bands, the lowest plasmon lies at 10.67 eV, where that polarisation's ε₁ rises through zero and ε₂, with the free electrons' part, is 0.83.", "For light polarised in the direction in which the crystal conducts best, the ε₂ of the transitions between bands is already over 1 at 0.3 eV, the lowest energy that is looked at, so no onset is given. A clear window, in which it stays under 1 just above the plasmon, is looked for only where the plasmon lies under 5 eV.", "At 633 nm, by axis, ε is −34 + 24i at 4° from c, −24 + 33i nearly perpendicular to the bc plane and −4.5 + 22i along b. Depending on the polarisation, the reflectance runs from 59 to 83%, a contrast of 24 points.", "The absorption of a small sphere of it in water has no strong, clear peak between 0.5 and 5 eV, but rises to 196 μm² per μm³ by 5 eV. The sphere's plasmon needs ε₁ near −3.5 and a small ε₂.", "The remaining notes are on the crystal's structure and ground state.", "Another structure of this formula, one built by analogy with a form of Au₂InGa₂, in space group P6_3/mmc, lies 12 meV per atom below the crystal."]}, "run_times": {"this_property": ["r²SCAN single point with independent-particle optics (5 atoms, 640 k-points, 70 bands, k·p interpolation between the k-points): 75 s on 4 vCPUs (AMD EPYC)."]}}